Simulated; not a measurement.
{"formula": "Ba2WN3", "space_group": "P-1", "property": "electronic permittivity and Born charges", "method": {"name": "HSE06 perturbation theory, with the ions held, on the structure from r²SCAN", "program": "dft", "known_error": "In our tests of HSE06 on 19 crystals without moments, the electronic permittivity was typically 2% from the measured one, and at worst 35% too low."}, "notes": ["The indices and the reflectance, at normal incidence, hold well below the gap and above the vibrations, and the polarisability is by Clausius and Mossotti's relation. A single permittivity is a mean over directions, and the single index and the reflectance follow from the mean electronic permittivity. The principal indices are listed lowest first, and the birefringence is their spread.", "Tensors have x along a and y in the plane of a and b, and a Born tensor is that of the atom at its site's listed position, with a row for each direction of the field. An element's sites are numbered in the structure's order.", "The structure's stability wasn't tested in HSE06.", "The values leave out spin–orbit coupling."], "caution": "Some of these results are doubtful; see the notes after them.", "structure": {"cell": {"a": 6.198, "b": 6.434, "c": 7.248, "alpha": 72.55, "beta": 68, "gamma": 63.55}, "sites": [["Ba", "2i", 0.0787, 0.192, 0.1799], ["Ba", "2i", 0.3423, 0.57, 0.292], ["W", "2i", 0.3552, 0.0601, 0.6888], ["N", "2i", 0.1132, 0.3509, 0.75], ["N", "2i", 0.3178, 0.915, 0.496], ["N", "2i", 0.4099, 0.8373, 0.9103]], "relaxed_in": "r²SCAN", "starting_structure": "a guess, made by putting other elements into a known structure and scaling its cell"}, "values": {"electronic_permittivity": 5.93, "refractive_index": 2.43, "principal_refractive_indices": [2.341, 2.393, 2.563], "birefringence": 0.222, "reflectance_below_the_gap": 0.174, "electronic_polarisability_Å3_per_formula_unit": 17.6, "electronic_permittivity_tensor": [[5.72, 0.01, -0.05], [0.01, 5.65, 0.39], [-0.05, 0.39, 6.4]], "born_charges_e": [{"site": "Ba1", "mean": 2.84, "tensor": [[3.09, -0.29, -0.2], [0.02, 2.44, 0.39], [0.05, 0.17, 2.99]]}, {"site": "Ba2", "mean": 2.95, "tensor": [[3.0, 0.3, 0.24], [0.1, 3.21, -0.39], [0.12, -0.19, 2.63]]}, {"site": "W", "mean": 0.86, "tensor": [[-0.69, -0.64, 0.16], [-0.89, 2.42, -0.71], [0.38, -0.98, 0.85]]}, {"site": "N1", "mean": -2.64, "tensor": [[-1.68, 0.8, 0.12], [0.8, -4.33, -0.54], [0.04, -0.67, -1.9]]}, {"site": "N2", "mean": -1.36, "tensor": [[-2.32, -0.4, -0.18], [-0.37, -1.3, 0.34], [-0.19, 0.46, -0.47]]}, {"site": "N3", "mean": -2.64, "tensor": [[-1.4, 0.23, -0.14], [0.33, -2.44, 0.9], [-0.41, 1.21, -4.09]]}]}, "ground_state": {"method": "r²SCAN", "program": "dft", "energy_above_hull_meV_per_atom": 1, "magnetic_order": "none"}, "notes_on_the_results": {"notes": ["Where the gap without exact exchange is narrow or closed, as it is here, HSE06's electronic permittivity can be far off.", "The remaining notes are on the crystal's structure and ground state.", "At its size, the gap in r²SCAN is typically 20 to 40% too narrow, by our tests, and can be under half the real one."]}, "run_times": {"this_property": ["HSE06 single point (12 atoms, 48 k-points): 33 s on 16 vCPUs (Intel Xeon).", "HSE06 DFPT permittivity and Born charges with their ground state (12 atoms, 48 k-points, further k-points of its own for the field's response): 2.2 min on 32 vCPUs (Intel Xeon).", "Together these used 79 vCPU-minutes."]}}